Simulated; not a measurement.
{"material": "amorphous La₂Hf₂O₇", "defect": "Ge in place of Hf", "method": "These results are calculated by density functional theory, in the hybrid HSE06 unless a key names another functional. The film is modelled by 6 periodic cells, with no surface, which were chosen from 8 for a low energy and a wide gap. First the learned potential PET-MAD-S 1.6 quenched them from the melt at about 80 K/ps, with springs to keep hot anions from pairing. r²SCAN then aged each by keeping whichever of over 100 local disturbances lowered it, and r²SCAN+rVV10 relaxed it to zero stress. Plain r²SCAN then relaxed its atoms once more. Each site is a random Hf atom of a cell. The film only relaxes about the defect, and isn't melted or annealed with it, so an impurity that was there during growth may be bonded otherwise. Our plane-wave PAW DFT code relaxed each charge at fixed volume and spin, first in r²SCAN (500 eV) from distorted starts and from the neighbouring charges' structures, and then in HSE06 (450 eV) from the best of those, at Γ. Spin–orbit coupling and zero-point motion are left out. Charged cells have Kumagai and Oba's correction, and vertical levels that of Gake et al., both in our own code, with the film's dielectric constants from perturbation theory in r²SCAN, at Γ in one to three of its cells.", "known_error": "In our tests, mostly on vacancies, H and main-group guests in oxides and nitrides, a site's thermodynamic level in HSE06 moved by 0.05 eV in VASP at the same structures (root mean square), by 0.2 in a cell four times as large, and by 0.2 with 60% more starts, which moved a mean of six sites by 0.1. Most hardly moved, and a few by 1 eV or more. Those starts moved HSE06's vertical levels by 0.4 eV, and formation energies in both HSE06 and r²SCAN by 0.2, apart from two sites in Si₃N₄. Where we compared them, HSE06's gaps of such cells lay from about 1.5 eV under measured ones (SiO₂ and AlN) to about 1 over (Nb₂O₅), so whether a level near an edge is in a real film's gap isn't settled.", "check_against_measurements": "In HSE06, eleven vertical levels in amorphous oxides were 0.9 eV from measured absorption, photoemission and detrapping energies (root mean square), which misses our bar of 0.6, though an absorption also has the attraction that these leave out. The error in a change was 1.2 eV, against 2.1 for predicting none. HSE06's thermodynamic levels in two silicate glasses failed against redox potentials in melts: under 80% of pairs were in order, and changes were worse than predicting none. A melt compensates each charge and these cells don't, and the errors follow the defect's charge, by about 1 eV for each unit.", "definitions": "A level is the Fermi level at which two relaxed charges are equal in energy, whatever barrier lies between them. A vertical level keeps the atoms of its first charge, and has no attraction between electron and hole. Each method's edges are its own highest filled and lowest empty levels of the same cell with nothing added. They can be tail states, and they and the film's own traps can lie on the miscoordinated atoms that a fast quench leaves. U is the level at which a charge gains an electron less that at which it loses one. It is given only at sites where every carrier is on or beside the defect, and the spin on the Ge changes in both steps with no bond between anions made or broken, so its mean needn't be the difference of the mean levels. A carrier counts as spread if under about half of it lies in a sphere of 15 atoms' volume. So small a cell can't hold a shallow, hydrogen-like state. A state with no unpaired electron is spin-restricted. Each method has its own state of each charge, which is the lowest that it found, except that one with a spread carrier has to be 0.7 eV lower to count, and one with a carrier trapped elsewhere 0.5 eV. Charges that weren't tried can be lower, as the film itself can trap further carriers. A bond is any contact within 0.45 Å of the covalent radii's sum that no third atom bridges at over 80°. Formation energies have the Fermi level at the method's own valence edge, and exchange atoms with Ge and hcp Hf. They leave out what the glass itself gained, where undoing the defect shows a gain. If the Ge held all the change, its formal valence would be the charge plus 4. An atom's spin or share is that in its Voronoi cell.", "charges_tried": ["+1", "0", "−1", "−2"], "site": "4 of 6", "place_angstrom": [8.45, 10.87, 1.61], "bonds_of_the_Hf_that_was_there_in_r2scan": "O at 2.01, O at 2.02, O at 2.04, O at 2.04, O at 2.18, O at 2.33 Å", "the_host_cells_atoms_by_number_of_bonds_in_r2scan": {"Hf": {"5": 1, "6": 17, "7": 2}, "La": {"6": 4, "7": 8, "8": 8}, "O": {"3": 20, "4": 45, "5": 5}}, "structure_before_relaxing_made_from_the_r2scan_host": {"lattice_angstrom": [[12.115, -0.033, -0.214], [-0.045, 11.335, 0.431], [-0.214, 0.438, 11.78]], "positions_angstrom": {"Hf1": [11.78, 10.47, 8.44], "Hf2": [11.48, 3.93, 7.73], "Hf3": [9.58, 3.86, 5.01], "Hf4": [0.79, 9.04, 11.22], "Hf5": [2.85, 4.09, 6.02], "Hf6": [7.45, 6.61, 6.14], "Hf7": [3.9, 0.92, 6.34], "Hf8": [0.33, 4.53, 2.94], "Hf9": [9.49, 1.21, 7.01], "Hf10": [3.72, 2.42, 3.08], "Hf11": [0.78, 6.91, 5.06], "Hf12": [2.95, 10.09, 8.84], "Hf13": [5.0, 4.72, 8.55], "Hf14": [10.8, 7.06, 7.2], "Hf15": [3.25, 10.85, 0.73], "Hf16": [1.59, 2.28, 0.96], "Hf17": [5.7, 8.06, 9.37], "Hf18": [6.61, 2.56, 7.28], "Hf19": [7.06, 6.31, 0.39], "La20": [6.86, 10.0, 6.96], "La21": [9.32, 9.34, 10.6], "La22": [10.02, 10.01, 4.84], "La23": [6.19, 8.54, 3.3], "La24": [4.07, 7.78, 6.28], "La25": [6.25, 0.02, 9.93], "La26": [6.33, 4.81, 3.33], "La27": [10.46, 1.84, 10.33], "La28": [0.29, 1.5, 4.88], "La29": [9.88, 6.97, 2.95], "La30": [3.67, 7.39, 0.85], "La31": [7.24, 1.2, 3.9], "La32": [8.31, 4.99, 9.38], "La33": [9.49, 2.85, 1.51], "La34": [5.47, 3.1, 11.91], "La35": [1.91, 6.31, 9.0], "La36": [11.8, 10.57, 1.74], "La37": [2.81, 10.19, 4.06], "La38": [11.21, 5.88, 11.34], "La39": [2.29, 2.3, 9.07], "O40": [7.58, 1.0, 8.11], "O41": [5.24, 6.16, 1.79], "O42": [2.29, 2.12, 6.02], "O43": [8.21, 2.67, 5.99], "O44": [6.75, 4.71, 7.19], "O45": [4.05, 3.92, 4.35], "O46": [6.97, 4.8, 12.55], "O47": [9.63, 3.07, 8.34], "O48": [9.87, 9.27, 2.55], "O49": [8.52, 11.35, 6.06], "O50": [7.59, 1.73, 12.24], "O51": [6.16, 7.61, 7.41], "O52": [1.59, 9.38, 1.24], "O53": [10.88, 2.55, 6.19], "O54": [3.54, 2.99, 1.12], "O55": [4.48, 3.05, 7.15], "O56": [9.78, 11.3, 12.07], "O57": [3.11, 10.34, 6.75], "O58": [7.2, 10.55, 3.19], "O59": [10.81, 5.15, 6.13], "O60": [11.02, 7.76, 5.17], "O61": [11.36, 5.74, 8.77], "O62": [7.73, 6.93, 2.14], "O63": [3.67, 7.91, 8.76], "O64": [8.89, 6.51, 7.61], "O65": [11.16, 8.19, 11.64], "O66": [5.08, 9.94, 8.79], "O67": [8.05, 8.41, 5.41], "O68": [10.08, 0.16, 8.59], "O69": [0.92, 4.24, 1.02], "O70": [11.79, 10.57, 10.49], "O71": [5.17, 9.45, 5.15], "O72": [1.14, 8.99, 9.14], "O73": [6.03, 5.98, 9.76], "O74": [3.68, 5.57, 7.15], "O75": [4.15, 9.44, 2.09], "O76": [1.37, 4.11, 7.54], "O77": [9.55, 0.65, 2.72], "O78": [3.93, 0.82, 4.26], "O79": [6.22, 3.16, 9.29], "O80": [11.11, 11.31, 6.64], "O81": [1.38, 11.53, 8.6], "O82": [5.44, 8.06, 11.37], "O83": [8.5, 6.93, 11.04], "O84": [0.31, 10.76, 4.24], "O85": [9.7, 4.05, 11.02], "O86": [10.61, 5.0, 1.75], "O87": [2.54, 0.59, 1.94], "O88": [2.93, 9.93, 10.95], "O89": [0.16, 6.55, 3.17], "O90": [1.44, 4.99, 4.81], "O91": [0.82, 7.02, 7.06], "O92": [1.57, 7.12, 11.24], "O93": [8.52, 5.58, 4.7], "O94": [7.6, 9.7, 0.21], "O95": [7.38, 9.25, 9.27], "O96": [3.92, 0.7, 8.39], "O97": [11.09, 3.34, 3.69], "O98": [11.78, 1.6, 0.8], "O99": [5.69, 2.5, 2.6], "O100": [1.88, 1.43, 11.23], "O101": [4.89, 11.77, 0.14], "O102": [10.6, 8.78, 8.16], "O103": [5.83, 6.6, 4.84], "O104": [2.37, 7.94, 4.63], "O105": [1.59, 2.78, 3.08], "O106": [3.48, 4.38, 9.75], "O107": [12.21, 2.99, 9.39], "O108": [5.9, 1.05, 6.05], "O109": [8.31, 3.3, 3.45], "Ge110": [8.45, 10.87, 1.61]}}, "gap_in_hse06_ev": 5.4, "gap_in_r2scan_ev": 4.3, "levels": [{"charges": "+1/0", "above_valence_edge_in_hse06_ev": 0.86, "below_conduction_edge_in_hse06_ev": 4.55, "above_valence_edge_in_r2scan_ev": 0.16, "notes_on_hse06": ["Here the spin changes on the atoms beside the Ge, and hardly on the Ge itself."]}, {"charges": "0/−1", "above_valence_edge_in_hse06_ev": 4.2, "below_conduction_edge_in_hse06_ev": 1.2, "above_valence_edge_in_r2scan_ev": 3.83, "notes_on_hse06": ["Here a carrier lies mainly on the film's atoms beyond the defect's first neighbours at charge −1, in a trap that the film has anyway or that the defect made."]}, {"charges": "−1/−2", "above_valence_edge_in_hse06_ev": 3.52, "below_conduction_edge_in_hse06_ev": 1.88, "above_valence_edge_in_r2scan_ev": 2.09, "notes_on_hse06": ["Here a carrier lies mainly on the film's atoms beyond the defect's first neighbours at charge −1, in a trap that the film has anyway or that the defect made."]}, {"charges": "0/−2", "above_valence_edge_in_hse06_ev": 3.86, "below_conduction_edge_in_hse06_ev": 1.54, "above_valence_edge_in_r2scan_ev": 2.96}], "vertical_levels": [{"from_charge": "+1", "to_charge": "0", "above_valence_edge_in_hse06_ev": 2.6, "below_conduction_edge_in_hse06_ev": 2.81}, {"from_charge": "−2", "to_charge": "−1", "above_valence_edge_in_hse06_ev": 1.14, "below_conduction_edge_in_hse06_ev": 4.26}], "gained_by_the_glass_itself_in_hse06_ev": 0.75, "gained_by_the_glass_itself_in_r2scan_ev": 0.76, "states_in_hse06": [{"charge": "+1", "unpaired_electrons": 1, "carriers": "on or beside the defect", "lowest_of_the_charges_tried_at_fermi_levels": "below 0.86 eV", "formation_energy_in_r2scan_ev": 5.03, "correction_included_in_hse06_ev": -0.06, "bonds_of_the_added_Ge": "O at 1.77, O at 1.79, O at 1.81, O at 1.86, O at 1.97 Å", "atoms_with_most_spin": [{"atom": "O77", "spin": 0.63, "from_the_added_atom_angstrom": 2.0, "bonds": "Ge at 1.97, La at 2.65, La at 2.68, La at 2.91, La at 2.92 Å"}, {"atom": "O58", "spin": 0.36, "from_the_added_atom_angstrom": 1.9, "bonds": "Ge at 1.86, La at 2.42, La at 2.44 Å"}], "other_minima": [{"uncorrected_energy_over_this_in_hse06_ev": 0.18, "unpaired_electrons": 1}, {"uncorrected_energy_over_this_in_hse06_ev": 0.59, "unpaired_electrons": 1}], "unpaired_electrons_tried_in_either_method": [1], "starts": {"HSE06": 3, "r²SCAN": 14}, "largest_force_ev_per_angstrom": 0.033, "relaxed_positions_of_atoms_that_moved_over_0.15_angstrom": {"Hf1": [11.96, 10.37, 8.28], "Hf2": [11.57, 3.78, 7.6], "Hf4": [0.99, 9.11, 11.24], "Hf6": [7.47, 6.62, 6.29], "Hf7": [3.79, 0.71, 6.24], "Hf12": [3.14, 9.93, 8.77], "Hf13": [5.09, 4.91, 8.55], "Hf14": [10.75, 6.93, 7.27], "Hf15": [3.14, 11.17, 0.45], "Hf16": [1.41, 2.3, 1.09], "Hf17": [5.78, 8.1, 9.56], "Hf19": [7.25, 5.98, 0.2], "La20": [6.83, 10.05, 7.18], "La21": [9.41, 9.36, 10.47], "La22": [9.93, 9.84, 4.94], "La23": [6.15, 8.78, 2.06], "La24": [4.28, 7.76, 5.87], "La25": [6.2, 0.41, 9.97], "La27": [10.99, 1.61, 10.21], "La28": [0.42, 1.3, 5.01], "La29": [9.76, 6.82, 3.0], "La30": [3.36, 5.29, 0.36], "La32": [8.49, 4.68, 9.48], "La33": [9.6, 2.88, 1.3], "La34": [5.59, 3.2, 12.02], "La35": [1.91, 6.47, 8.83], "La36": [11.59, 10.33, 1.81], "La37": [2.88, 9.98, 3.47], "La38": [11.21, 6.07, 11.37], "La39": [2.54, 2.4, 9.01], "O40": [7.45, 0.98, 8.0], "O41": [5.52, 5.05, 1.17], "O42": [2.34, 2.21, 6.17], "O46": [7.58, 4.48, 11.86], "O47": [9.76, 2.91, 8.39], "O48": [9.99, 8.99, 2.74], "O50": [7.46, 1.71, 12.12], "O52": [1.65, 9.65, 1.23], "O53": [10.81, 2.46, 6.08], "O54": [3.44, 3.16, 1.2], "O55": [4.45, 3.27, 7.34], "O56": [9.63, 11.34, 12.07], "O57": [4.18, 10.05, 6.81], "O58": [7.51, 10.62, 2.89], "O60": [10.87, 7.65, 5.27], "O61": [11.4, 5.55, 8.77], "O62": [7.55, 6.62, 2.08], "O63": [3.79, 7.92, 8.93], "O64": [8.89, 6.35, 7.74], "O65": [11.29, 8.45, 11.69], "O66": [5.17, 10.01, 9.36], "O67": [8.06, 8.48, 5.79], "O68": [10.04, 0.02, 8.57], "O69": [1.05, 4.38, 1.11], "O70": [12.0, 10.65, 10.3], "O71": [4.82, 8.88, 3.93], "O73": [6.22, 6.01, 9.88], "O74": [3.71, 5.72, 7.15], "O75": [4.41, 10.17, 1.55], "O76": [1.48, 4.26, 7.67], "O77": [9.36, 0.46, 2.44], "O78": [3.39, 0.65, 4.23], "O81": [1.68, 10.97, 7.62], "O82": [5.73, 7.96, 11.6], "O83": [8.81, 6.9, 11.07], "O84": [0.08, 10.77, 4.18], "O85": [10.23, 3.89, 10.95], "O87": [2.57, 0.79, 1.79], "O88": [2.72, 10.33, 10.72], "O94": [7.48, 9.9, 0.28], "O95": [7.51, 9.17, 9.22], "O98": [11.69, 1.52, 0.96], "O99": [5.61, 2.3, 2.64], "O100": [1.51, 1.84, 11.11], "O101": [4.52, 12.36, -0.38], "O102": [10.75, 8.71, 8.22], "O103": [5.9, 6.36, 4.99], "O104": [2.19, 8.14, 4.77], "O106": [3.57, 4.72, 9.98], "O107": [12.36, 2.1, 8.42], "O108": [5.7, 1.26, 5.85], "Ge110": [8.36, 11.08, 1.3]}}, {"charge": "0", "unpaired_electrons": 0, "lowest_of_the_charges_tried_at_fermi_levels": "above 0.86 eV and below 3.86 eV", "formation_energy_in_r2scan_ev": 5.19, "bonds_of_the_added_Ge": "O at 1.81, O at 1.84, O at 1.86, O at 1.87, O at 1.89 Å", "other_minima": [{"uncorrected_energy_over_this_in_hse06_ev": 0.39, "unpaired_electrons": 0}], "unpaired_electrons_tried_in_either_method": [0], "starts": {"HSE06": 3, "r²SCAN": 16}, "largest_force_ev_per_angstrom": 0.014, "relaxed_positions_of_atoms_that_moved_over_0.15_angstrom": {"Hf1": [11.9, 10.36, 8.27], "Hf2": [11.56, 3.81, 7.58], "Hf4": [0.95, 9.13, 11.25], "Hf7": [3.83, 0.76, 6.24], "Hf12": [3.08, 9.97, 8.76], "Hf13": [5.1, 4.91, 8.55], "Hf15": [3.17, 11.15, 0.44], "Hf16": [1.47, 2.33, 1.05], "Hf17": [5.74, 8.15, 9.55], "Hf19": [7.23, 5.99, 0.18], "La20": [6.82, 10.09, 7.18], "La22": [9.89, 9.87, 4.9], "La23": [6.11, 8.76, 2.14], "La24": [4.26, 7.8, 5.9], "La25": [6.36, 0.31, 10.07], "La27": [10.97, 1.63, 10.19], "La28": [0.45, 1.27, 5.04], "La29": [9.77, 6.85, 2.95], "La30": [3.4, 5.32, 0.34], "La31": [7.32, 1.15, 3.78], "La32": [8.48, 4.7, 9.47], "La33": [9.62, 2.81, 1.31], "La34": [5.61, 3.18, 12.03], "La35": [1.9, 6.5, 8.83], "La36": [11.55, 10.46, 1.81], "La37": [2.82, 10.0, 3.48], "La38": [11.21, 6.06, 11.35], "La39": [2.52, 2.43, 8.99], "O40": [7.45, 1.0, 8.01], "O41": [5.53, 5.06, 1.18], "O42": [2.33, 2.23, 6.18], "O46": [7.57, 4.48, 11.82], "O47": [9.76, 2.93, 8.37], "O48": [9.94, 9.04, 2.69], "O50": [7.4, 1.65, 12.21], "O52": [1.58, 9.7, 1.23], "O53": [10.81, 2.48, 6.06], "O54": [3.48, 3.2, 1.2], "O55": [4.45, 3.25, 7.33], "O56": [9.59, 11.41, 12.05], "O57": [4.18, 10.1, 6.83], "O58": [7.3, 10.55, 2.93], "O60": [10.86, 7.68, 5.23], "O61": [11.38, 5.57, 8.75], "O62": [7.57, 6.6, 2.07], "O63": [3.77, 7.96, 8.87], "O64": [8.87, 6.35, 7.71], "O65": [11.26, 8.42, 11.69], "O66": [5.1, 10.06, 9.43], "O67": [8.08, 8.51, 5.78], "O69": [1.08, 4.4, 1.08], "O70": [11.94, 10.64, 10.3], "O71": [4.76, 8.95, 4.02], "O73": [6.21, 6.05, 9.84], "O74": [3.72, 5.72, 7.15], "O75": [4.32, 10.04, 1.54], "O76": [1.47, 4.3, 7.66], "O77": [9.46, 0.55, 2.38], "O78": [3.33, 0.68, 4.25], "O81": [1.58, 10.95, 7.58], "O82": [5.69, 7.95, 11.58], "O83": [8.79, 6.9, 11.06], "O84": [0.15, 10.77, 4.18], "O85": [10.21, 3.89, 10.93], "O87": [2.65, 0.82, 1.76], "O88": [2.66, 10.33, 10.71], "O91": [0.67, 7.06, 7.06], "O94": [7.57, 9.83, 0.39], "O96": [3.78, 0.7, 8.23], "O99": [5.61, 2.32, 2.66], "O100": [1.58, 1.85, 11.08], "O101": [4.62, 12.27, -0.37], "O103": [5.9, 6.42, 4.95], "O104": [2.17, 8.13, 4.77], "O106": [3.56, 4.74, 9.97], "O107": [12.35, 2.13, 8.41], "O108": [5.73, 1.25, 5.85], "Ge110": [8.38, 11.06, 1.5]}}, {"charge": "−1", "unpaired_electrons": 1, "carriers": "some trapped elsewhere in the film", "formation_energy_in_r2scan_ev": 9.01, "correction_included_in_hse06_ev": 0.14, "bonds_of_the_added_Ge": "O at 1.82, O at 1.83, O at 1.86, O at 1.87, O at 1.89 Å", "atoms_with_most_spin": [{"atom": "Hf16", "spin": 0.18, "from_the_added_atom_angstrom": 5.8, "bonds": "O at 1.98, O at 2.04, O at 2.10, O at 2.15, O at 2.16, O at 2.22 Å"}, {"atom": "O69", "spin": 0.1, "from_the_added_atom_angstrom": 6.8, "bonds": "Hf at 2.03, Hf at 2.16, La at 2.49, La at 2.51 Å"}], "other_minima": [{"uncorrected_energy_over_this_in_hse06_ev": 0.6, "unpaired_electrons": 1, "carriers": "on or beside the defect"}], "unpaired_electrons_tried_in_either_method": [1], "starts": {"HSE06": 2, "r²SCAN": 19}, "largest_force_ev_per_angstrom": 0.042, "relaxed_positions_of_atoms_that_moved_over_0.15_angstrom": {"Hf1": [11.88, 10.34, 8.27], "Hf2": [11.56, 3.81, 7.59], "Hf4": [0.96, 9.11, 11.26], "Hf12": [3.06, 9.98, 8.75], "Hf13": [5.15, 4.91, 8.52], "Hf15": [3.2, 11.1, 0.44], "Hf17": [5.74, 8.17, 9.53], "Hf19": [7.22, 5.99, 0.17], "La20": [6.81, 10.12, 7.16], "La22": [9.87, 9.88, 4.85], "La23": [6.12, 8.75, 2.2], "La24": [4.25, 7.82, 5.93], "La25": [6.42, 0.27, 10.08], "La27": [10.99, 1.64, 10.18], "La28": [0.46, 1.25, 5.06], "La29": [9.79, 6.85, 2.9], "La30": [3.34, 5.27, 0.31], "La31": [7.32, 1.16, 3.78], "La32": [8.52, 4.73, 9.47], "La33": [9.62, 2.81, 1.31], "La34": [5.62, 3.17, 12.03], "La35": [1.9, 6.47, 8.84], "La36": [11.59, 10.52, 1.8], "La37": [2.82, 10.02, 3.5], "La39": [2.49, 2.52, 9.09], "O40": [7.47, 0.99, 8.0], "O41": [5.53, 5.05, 1.17], "O42": [2.31, 2.25, 6.19], "O46": [7.55, 4.48, 11.81], "O47": [9.77, 2.93, 8.37], "O48": [9.97, 9.05, 2.63], "O50": [7.4, 1.63, 12.27], "O52": [1.58, 9.68, 1.24], "O53": [10.83, 2.48, 6.07], "O54": [3.5, 3.16, 1.18], "O55": [4.47, 3.21, 7.31], "O56": [9.59, 11.42, 12.04], "O57": [4.16, 10.15, 6.85], "O58": [7.36, 10.52, 2.97], "O60": [10.87, 7.71, 5.23], "O61": [11.31, 5.58, 8.73], "O62": [7.57, 6.6, 2.06], "O65": [11.27, 8.35, 11.67], "O66": [5.1, 10.09, 9.39], "O67": [8.08, 8.52, 5.73], "O69": [1.14, 4.49, 1.22], "O70": [11.92, 10.61, 10.31], "O71": [4.8, 9.03, 4.1], "O73": [6.25, 6.08, 9.78], "O74": [3.75, 5.71, 7.15], "O75": [4.32, 9.98, 1.6], "O76": [1.47, 4.32, 7.67], "O77": [9.5, 0.54, 2.39], "O78": [3.31, 0.69, 4.3], "O80": [10.99, 11.22, 6.59], "O81": [1.54, 10.91, 7.55], "O82": [5.7, 7.96, 11.55], "O83": [8.78, 6.9, 11.06], "O84": [0.18, 10.76, 4.16], "O85": [10.18, 3.89, 10.93], "O87": [2.66, 0.81, 1.75], "O88": [2.71, 10.23, 10.75], "O89": [0.03, 6.53, 3.26], "O91": [0.66, 7.05, 7.08], "O94": [7.58, 9.81, 0.44], "O96": [3.66, 0.71, 8.27], "O99": [5.6, 2.31, 2.66], "O100": [1.58, 1.64, 11.09], "O101": [4.67, 12.22, -0.34], "O103": [5.89, 6.46, 4.9], "O104": [2.18, 8.13, 4.77], "O106": [3.7, 4.71, 9.95], "O107": [12.36, 2.11, 8.39], "O108": [5.75, 1.24, 5.87], "Ge110": [8.41, 11.03, 1.52]}}, {"charge": "−2", "unpaired_electrons": 0, "carriers": "on or beside the defect", "lowest_of_the_charges_tried_at_fermi_levels": "above 3.86 eV", "formation_energy_in_r2scan_ev": 11.1, "correction_included_in_hse06_ev": 0.47, "bonds_of_the_added_Ge": "O at 1.82, O at 1.84, O at 1.86, La at 3.50 Å", "other_minima": [{"uncorrected_energy_over_this_in_hse06_ev": 0.97, "unpaired_electrons": 0, "carriers": "some trapped elsewhere in the film"}], "unpaired_electrons_tried_in_either_method": [0, 2], "starts": {"HSE06": 2, "r²SCAN": 40}, "largest_force_ev_per_angstrom": 0.042, "relaxed_positions_of_atoms_that_moved_over_0.15_angstrom": {"Hf1": [11.97, 10.38, 8.28], "Hf4": [1.03, 9.16, 11.24], "Hf6": [7.46, 6.48, 6.42], "Hf7": [3.64, 0.65, 6.22], "Hf8": [0.39, 4.65, 3.01], "Hf11": [0.66, 7.02, 5.15], "Hf12": [3.18, 9.9, 8.79], "Hf13": [5.01, 4.91, 8.53], "Hf14": [10.44, 7.12, 7.11], "Hf15": [3.2, 11.19, 0.52], "Hf16": [1.45, 2.36, 1.09], "Hf17": [5.81, 8.06, 9.53], "Hf18": [6.42, 2.56, 7.2], "Hf19": [7.23, 6.07, 0.27], "La20": [6.74, 10.06, 7.11], "La21": [9.35, 9.4, 10.47], "La22": [9.79, 9.92, 4.94], "La23": [6.28, 9.0, 2.43], "La24": [4.27, 7.7, 5.79], "La25": [6.12, 0.43, 9.95], "La27": [11.02, 1.66, 10.25], "La28": [0.01, 1.35, 4.63], "La29": [9.78, 6.83, 3.01], "La30": [3.4, 5.36, 0.32], "La31": [7.46, 1.04, 3.92], "La32": [8.41, 4.5, 9.61], "La33": [9.67, 2.89, 1.44], "La34": [5.6, 3.23, 12.02], "La35": [1.79, 6.49, 8.79], "La36": [11.51, 10.27, 1.76], "La37": [2.73, 9.97, 3.5], "La38": [11.19, 6.11, 11.31], "La39": [2.52, 2.37, 9.01], "O40": [7.44, 1.06, 8.08], "O41": [5.52, 5.09, 1.2], "O46": [7.58, 4.54, 11.97], "O47": [9.76, 2.91, 8.45], "O48": [9.83, 9.03, 2.71], "O49": [8.43, 11.3, 6.33], "O50": [7.43, 1.78, 11.59], "O52": [1.68, 9.7, 1.25], "O54": [3.48, 3.21, 1.21], "O55": [4.34, 3.26, 7.34], "O56": [9.62, 11.42, 11.99], "O57": [4.09, 9.98, 6.75], "O58": [7.08, 10.09, 4.34], "O60": [10.88, 7.72, 5.1], "O61": [11.51, 5.46, 8.93], "O62": [7.55, 6.69, 2.14], "O63": [3.79, 7.86, 8.95], "O64": [8.89, 6.06, 7.89], "O65": [11.31, 8.55, 11.72], "O66": [5.22, 9.97, 9.22], "O67": [8.66, 8.13, 6.3], "O69": [1.09, 4.44, 1.06], "O70": [12.12, 10.73, 10.29], "O71": [4.44, 8.42, 3.6], "O72": [1.3, 8.92, 9.16], "O73": [6.21, 5.97, 9.81], "O74": [3.66, 5.72, 7.08], "O75": [4.54, 10.39, 1.66], "O76": [1.46, 4.28, 7.6], "O77": [9.84, 0.87, 3.59], "O78": [3.57, 0.59, 4.18], "O81": [1.74, 11.0, 7.71], "O82": [5.68, 7.92, 11.53], "O83": [8.8, 6.98, 11.17], "O84": [0.29, 10.64, 4.02], "O85": [10.2, 3.87, 11.06], "O87": [2.6, 0.85, 1.81], "O88": [2.84, 10.29, 10.78], "O90": [1.5, 5.15, 4.82], "O91": [0.43, 7.08, 7.12], "O94": [7.42, 9.91, 0.2], "O95": [7.54, 9.09, 9.18], "O96": [3.96, 0.69, 8.24], "O97": [11.1, 3.51, 3.67], "O98": [11.74, 1.54, 1.07], "O99": [5.68, 2.27, 2.61], "O100": [1.51, 1.86, 11.13], "O101": [4.45, 12.44, -0.41], "O102": [10.76, 8.72, 8.33], "O103": [6.04, 6.48, 4.95], "O104": [2.09, 8.26, 5.03], "O106": [3.5, 4.74, 9.96], "O107": [12.36, 2.19, 8.47], "O108": [5.63, 1.19, 5.93], "O109": [8.3, 3.39, 3.34], "Ge110": [8.25, 11.21, 1.16]}}]}